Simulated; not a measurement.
{"formula": "Ca3PbTi4O12", "space_group": "Pm", "property": "electric field gradients and quadrupole couplings", "method": {"name": "r²SCAN", "program": "dft", "known_error": "In our tests on 74 crystals, 83 quadrupole couplings of various elements lay typically 10% from the measured ones, and within 25% four times in five, though small ones can be far off."}, "notes": ["The gradients are for atoms at rest. Vzz is the tensor's principal value of largest size. A coupling is the size of eQVzz/h, for the isotope's tabulated quadrupole moment Q (Stone, IAEA, INDC(NDS)-0833, 2021). A site's number counts its element's sites in the structure's order.", "Spin–orbit coupling is left out, which can move the gradients at and beside Pb. In our tests it moved some heavy elements' by next to nothing, and Bi's in Bi₂Se₃ by over half.", "We haven't compared a gradient at Pb with measurement, so the known error doesn't cover it.", "The remaining notes are on the crystal's structure and ground state.", "The gap in r²SCAN is typically 20 to 30% too narrow, by our tests."], "caution": "Some of these results are doubtful; see the notes after them.", "structure": {"cell": {"a": 5.446, "b": 7.686, "c": 5.499, "beta": 89.84}, "sites": [["Ca", "1a", 0, 0, 0], ["Ca", "1a", 0.4867, 0, 0.5082], ["Ca", "1b", 0.4921, 0.5, 0.5725], ["Pb", "1b", 0.9905, 0.5, 0.0458], ["Ti", "2c", 0.4939, 0.2442, 0.035], ["Ti", "2c", 0.9861, 0.2471, 0.5302], ["O", "1a", 0.5696, 0, 0.0803], ["O", "1a", 0.9266, 0, 0.5619], ["O", "1b", 0.0611, 0.5, 0.563], ["O", "1b", 0.452, 0.5, 0.0286], ["O", "2c", 0.2095, 0.2093, 0.2703], ["O", "2c", 0.2826, 0.2084, 0.7721], ["O", "2c", 0.7024, 0.2831, 0.3492], ["O", "2c", 0.7785, 0.2672, 0.8368]], "relaxed_in": "r²SCAN", "starting_structure": "a calculated one from the Materials Project"}, "values": {"sites": {"Ca1": {"Vzz_1e21_V_per_m2": -1.15, "asymmetry": 0.7, "isotope": "43Ca", "quadrupole_coupling_size_MHz": 1.13, "highest_NQR_line_MHz": 0.23}, "Ca2": {"Vzz_1e21_V_per_m2": -1.82, "asymmetry": 0.67, "isotope": "43Ca", "quadrupole_coupling_size_MHz": 1.8, "highest_NQR_line_MHz": 0.367}, "Ca3": {"Vzz_1e21_V_per_m2": -2.92, "asymmetry": 0.81, "isotope": "43Ca", "quadrupole_coupling_size_MHz": 2.88, "highest_NQR_line_MHz": 0.574}, "Pb": {"Vzz_1e21_V_per_m2": 11.6, "asymmetry": 0.62}, "Ti1": {"Vzz_1e21_V_per_m2": -0.75, "asymmetry": 0.73, "Vzz_axis": "at 84° to its shortest bond (to O)", "isotope": "49Ti", "quadrupole_coupling_size_MHz": 4.47, "highest_NQR_line_MHz": 0.903}, "Ti2": {"Vzz_1e21_V_per_m2": 1.46, "asymmetry": 0.52, "Vzz_axis": "at 36° to its shortest bond (to O)", "isotope": "49Ti", "quadrupole_coupling_size_MHz": 8.75, "highest_NQR_line_MHz": 1.82}, "O1": {"Vzz_1e21_V_per_m2": 2.08, "asymmetry": 0.16, "isotope": "17O", "quadrupole_coupling_size_MHz": 1.29, "highest_NQR_line_MHz": 0.385}, "O2": {"Vzz_1e21_V_per_m2": 2.12, "asymmetry": 0.79, "isotope": "17O", "quadrupole_coupling_size_MHz": 1.31, "highest_NQR_line_MHz": 0.359}, "O3": {"Vzz_1e21_V_per_m2": -2.0, "asymmetry": 0.58, "isotope": "17O", "quadrupole_coupling_size_MHz": 1.24, "highest_NQR_line_MHz": 0.352}, "O4": {"Vzz_1e21_V_per_m2": -1.21, "asymmetry": 0.94, "isotope": "17O", "quadrupole_coupling_size_MHz": 0.747, "highest_NQR_line_MHz": 0.199}, "O5": {"Vzz_1e21_V_per_m2": 1.2, "asymmetry": 0.73, "isotope": "17O", "quadrupole_coupling_size_MHz": 0.744, "highest_NQR_line_MHz": 0.206}, "O6": {"Vzz_1e21_V_per_m2": 1.38, "asymmetry": 0.68, "isotope": "17O", "quadrupole_coupling_size_MHz": 0.853, "highest_NQR_line_MHz": 0.238}, "O7": {"Vzz_1e21_V_per_m2": -1.6, "asymmetry": 0.85, "isotope": "17O", "quadrupole_coupling_size_MHz": 0.988, "highest_NQR_line_MHz": 0.268}, "O8": {"Vzz_1e21_V_per_m2": 1.24, "asymmetry": 0.78, "isotope": "17O", "quadrupole_coupling_size_MHz": 0.768, "highest_NQR_line_MHz": 0.211}}}, "ground_state": {"method": "r²SCAN", "program": "dft", "energy_above_hull_meV_per_atom": 19, "magnetic_order": "none"}, "notes_on_the_results": {"notes": ["Where the asymmetry is near 1, Vzz's sign and axis say little."]}, "run_times": {"this_property": ["r²SCAN single point with electric field gradients (20 atoms, 180 k-points): 33 s on 16 vCPUs (Intel Xeon)."]}}